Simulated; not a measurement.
{"formula": "MnRhIrAl", "space_group": "F-43m", "property": "orbital make-up of the electronic states", "method": {"name": "r²SCAN, with Löwdin's projections of the states", "program": "our DFT code", "known_error": "In our tests on 61 crystals, our DFT code and VASP agreed within 0.05 eV on a centre and 1 point on a share nine times in ten, but another choice of orbitals often changes a share by 10 to 60% of itself, and typically moves a centre by 0.1 eV, or by 0.3 for an early metal's d and 0.7 for a metal's p."}, "notes": ["Our DFT code projects the states on free atoms' orbitals, made orthogonal by Löwdin's method, and our own script averages over energy, so counts and shares are approximate.", "A shell's centre is the mean energy of the middle 80% of its filled states, over all its element's atoms, and its marks are the means around their 10% and 90% points. Its count includes its share of the bonds, so a formally empty shell has one too.", "Energies are from the Fermi level, and states are counted down to −12 eV, or −17 for Al 3p. A shell may have gaps between its marks, so its centre is a mean and needn't be a level. Weight in a distant band can pull a mark far out, and the centre too.", "Densities of states are of both spins, and are converged to about 5%, except beside narrow peaks and in dips. Those at the Fermi level are averaged over about 0.1 eV, so beside a steep edge they take in its tail.", "The rest of the states lies in shells that aren't named, such as most elements' outer s, or in no orbital, as between the atoms. Most metals' empty p shells aren't projected on, so their neighbours' counts and shares take in part of that weight.", "These states are calculated without spin–orbit coupling, which would split Ir 5d.", "The remaining notes are on the crystal's structure and ground state.", "r²SCAN can give a metal moments that are too large, or that the real one lacks, and can choose the wrong order."], "caution": "The crystal's structure or ground state is in some doubt; see the notes after the results.", "values": {"filled_shells": {"Mn 3d": {"electrons_per_atom": 5.5, "centre_eV": -2.98, "lower_mark_eV": -5.1, "upper_mark_eV": -1.1}, "Rh 4d": {"electrons_per_atom": 8.4, "centre_eV": -2.99, "lower_mark_eV": -5.3, "upper_mark_eV": -1.1}, "Ir 5d": {"electrons_per_atom": 8.2, "centre_eV": -3.22, "lower_mark_eV": -5.4, "upper_mark_eV": -1.2}, "Al 3p": {"electrons_per_atom": 2.3, "centre_eV": -4.19, "lower_mark_eV": -6.8, "upper_mark_eV": -1.4}}, "states_at_the_fermi_level_per_eV_per_atom": 0.45, "mean_states_per_eV_per_atom_in_ranges_from_the_fermi_level": {"−1.5 to 0 eV": 0.58, "−0.3 to 0 eV": 0.51, "0 to 0.3 eV": 0.37, "0 to 1.5 eV": 0.42}, "shares_at_the_fermi_level_percent": {"Ir 5d": 33, "Rh 4d": 33, "Mn 3d": 19, "Al 3p": 7, "the rest": 8}, "states_at_the_fermi_level_per_eV_per_atom_of_its_element": {"Mn 3d": 0.34, "Rh 4d": 0.6, "Ir 5d": 0.6, "Al 3p": 0.12}}, "structure": {"cell": {"a": 6.022}, "sites": [["Mn", "4a", 0, 0, 0], ["Rh", "4c", 0.25, 0.25, 0.25], ["Ir", "4d", 0.75, 0.75, 0.75], ["Al", "4b", 0.5, 0.5, 0.5]], "relaxed_in": "r²SCAN", "starting_structure": "a calculated one from the Alexandria database"}, "ground_state": {"method": "r²SCAN", "program": "our DFT code", "energy_above_hull_meV_per_atom": 20, "magnetic_order": "antiferromagnetic"}, "notes_on_the_results": {"notes": ["Within 1.5 eV of the Fermi level the density of states, per eV and atom and averaged over about 0.1 eV, is highest (1.35) at the lower end of that range. Within 1.5 eV of the Fermi level it is lowest (0.20) at +0.50 eV.", "The remaining notes are on the crystal's structure and ground state.", "In its magnetic order, a distortion shifts atoms by up to 0.01 Å, which is averaged out in the structure that is given."]}, "run_times": {"this_property": ["Our DFT code, r²SCAN single point with density of states (8 atoms, 10×10×10 k-mesh, 18×18×18 k-mesh for the density of states, spin-polarised): 45 s on 16 vCPUs (AMD EPYC)."]}}